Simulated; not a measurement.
{"formula": "K2Mn(SO4)2·2H2O", "space_group": "P-1", "property": "relaxed structure and ground state", "method": {"name": "vdW-DF3-opt2", "program": "VASP 6.6.1", "in_general": "The crystal is relaxed with density functional theory in VASP, a plane-wave PAW code, using vdW-DF3-opt2, a nonlocal van der Waals functional, with spin. DFT starts from a learned potential's guess (PET-MAD or PET-OMat) where that lies near the starting structure, and from the starting structure too where the guess goes far. A few collinear magnetic orders are tried wherever a moment survives, and the relaxation keeps the starting symmetry unless such an order lowers it. All this is at 0 K, for perfectly ordered crystals, without zero-point energy, spin–orbit coupling or a Hubbard U. VASP gives the energies, forces and stresses, and our own optimiser moves the atoms and the cell, with the stress corrected for the finite cutoff.", "caveats": ["This functional's exchange is a GGA's, which makes a magnetic insulator's gap far too narrow, or closes it. In our test rev-vdW-DF2 gave NiCl₂ 1.0 eV, where HSE06 gave 4.2."]}, "notes": ["This functional's exchange is a GGA's, which makes a magnetic insulator's gap far too narrow, or closes it. In our test rev-vdW-DF2 gave NiCl₂ 1.0 eV, where HSE06 gave 4.2."], "structure": {"cell": {"a": 6.486, "b": 7.258, "c": 10.7, "alpha": 72.65, "beta": 74.31, "gamma": 70.18}, "sites": [["K", "2i", 0.2107, 0.2475, 0.0991], ["K", "2i", 0.2633, 0.7345, 0.4295], ["Mn", "2i", 0.2461, 0.0332, 0.7495], ["H", "2i", 0.1618, 0.4324, 0.7157], ["H", "2i", 0.2621, 0.6557, 0.8617], ["H", "2i", 0.3666, 0.6791, 0.7061], ["H", "2i", 0.3699, 0.3345, 0.7934], ["S", "2i", 0.2561, 0.7728, 0.075], ["S", "2i", 0.2674, 0.2292, 0.4135], ["O", "2i", 0.0702, 0.3749, 0.3611], ["O", "2i", 0.113, 0.8719, 0.1869], ["O", "2i", 0.138, 0.6561, 0.0415], ["O", "2i", 0.191, 0.1044, 0.5474], ["O", "2i", 0.2311, 0.7298, 0.7718], ["O", "2i", 0.2963, 0.3179, 0.7282], ["O", "2i", 0.3079, 0.9353, 0.9556], ["O", "2i", 0.391, 0.0885, 0.321], ["O", "2i", 0.4208, 0.3347, 0.4247], ["O", "2i", 0.4693, 0.6392, 0.1168]], "relaxed_in": "vdW-DF3-opt2", "starting_structure": "a measured one from the Crystallography Open Database", "before_relaxation": {"space_group": "P-1", "cell": {"a": 6.574, "b": 7.332, "c": 10.7, "alpha": 72.89, "beta": 73.91, "gamma": 69.77}, "sites": [["K", "2i", 0.2094, 0.2512, 0.0997], ["K", "2i", 0.265, 0.734, 0.4267], ["Mn", "2i", 0.2475, 0.0274, 0.7495], ["H", "2i", 0.181, 0.409, 0.7205], ["H", "2i", 0.271, 0.668, 0.841], ["H", "2i", 0.335, 0.685, 0.718], ["H", "2i", 0.337, 0.327, 0.7836], ["S", "2i", 0.254, 0.7761, 0.0755], ["S", "2i", 0.2665, 0.2269, 0.4162], ["O", "2i", 0.0743, 0.3671, 0.363], ["O", "2i", 0.1087, 0.8808, 0.1824], ["O", "2i", 0.1417, 0.6583, 0.0441], ["O", "2i", 0.1894, 0.1053, 0.5476], ["O", "2i", 0.238, 0.7229, 0.7717], ["O", "2i", 0.2877, 0.3141, 0.7306], ["O", "2i", 0.3091, 0.9291, 0.9554], ["O", "2i", 0.3931, 0.089, 0.3244], ["O", "2i", 0.412, 0.3316, 0.4296], ["O", "2i", 0.4595, 0.6484, 0.1208]]}}, "values": {"volume_Å3_per_atom": 11.69, "density_g_per_cm3": 2.7, "formation_energy_eV_per_atom": -1.568, "band_gap_eV": 2.44, "least_direct_gap_eV": 2.44, "magnetic_order": "antiferromagnetic", "net_spin_moment_μB_per_formula_unit": 0.0, "largest_atomic_spin_moment_μB": 4.15}, "measured": ["Measured at an unlisted temperature: a = 6.574 Å, b = 7.332 Å, c = 10.700 Å, α = 72.89°, β = 73.91° and γ = 69.77° (Zeitschrift für Kristallographie 217, 242, 2002; COD 8103745). The relaxed volume is 2.1% smaller. In the measured cell, the relaxed fractional coordinates put every atom but H within 0.09 Å of its measured place, and every H within 0.30 Å. A measured place of H is often rough, above all where it was found with X-rays, which hardly see H and put it too near the atom that it is bonded to."], "notes_on_the_results": {"notes": ["Relaxed K₂Mn(SO₄)₂·2H₂O: space group P-1, 38 atoms in the primitive cell, 11.69 Å³ per atom, 2.70 g/cm³", "Neighbours: K1 has 9 O at 2.70 to 3.02 Å. K2 has 8 O at 2.73 to 3.14 Å [1 more O at 3.43 Å]. Mn has 6 O at 2.14 to 2.22 Å [MnO₆ octahedron, angles 85 to 96°]. H1 and H2 have 1 O at 0.99 Å, and face 1 O at 1.86 to 1.87 Å (O–H···O 140 to 161°). H3 and H4 have 1 O at 1.00 Å, and face 1 O at 1.68 Å (O–H···O 163 to 171°). S1 and S2 have 4 O at 1.48 to 1.51 Å. O1, O3 and O9 have 1 S at 1.48 to 1.49 Å and 2 K at 2.73 to 3.02 Å. O2, O7 and O8 have 1 S at 1.51 Å, 1 Mn at 2.17 to 2.22 Å (S–O–Mn 131 to 134°) and 2 K at 2.70 to 2.92 Å. O4 has 1 S at 1.51 Å, 1 Mn at 2.17 Å (S–O–Mn 138°) and 2 K at 2.75 and 3.14 Å. O5 and O6 have 2 H at 0.99 to 1.00 Å (107 to 109° apart), 1 Mn at 2.14 to 2.18 Å and 1 K at 2.80 to 2.86 Å. O10 has 1 S at 1.49 Å and 1 K at 2.78 Å. The shortest K–S distance is 3.36 Å, K–Mn 3.88 Å and K–K 3.96 Å.", "DFT ends in this structure both from the starting structure and from a learned potential's guess.", "Formation energy: −1.568 eV per atom, from bcc K (space group Im-3m), antiferromagnetic fcc Mn (space group Fm-3m, not its usual form), H₂ molecules, orthorhombic S₈ (space group Fddd) and O₂ molecules.", "Magnetism: antiferromagnetic, with no net moment. Spins are opposed in all of the Mn–Mn pairs at 5.42 Å and in all at 5.53 Å. The spins form alternating (001) layers, 5.0 Å apart. The moments within atomic spheres, whose radii are about 0.4 of each atom's shortest bond and so grow with it, are Mn ±4.15 μB.", "This is the lowest state found from ten collinear starts. On the structure relaxed from parallel spins, rougher runs with fewer k-points give the states these energies in meV per Mn, by the share of Mn–Mn pairs that are opposed: this order (all at 5.42 Å, all at 5.53 Å, none at 6.49 Å and none at 7.26 Å), −5.9; all at 5.42 Å, all at 5.53 Å, all at 6.49 Å and none at 7.26 Å, −5.8; none at 5.42 Å, all at 5.53 Å, none at 6.49 Å and none at 7.26 Å, −4.4; all at 5.42 Å, none at 5.53 Å, none at 6.49 Å and none at 7.26 Å, −4.2; parallel, 0. With the full k-points, and relaxed only where that promised a gain, this state lies 5.8 meV per Mn below parallel spins. Relaxing this order promised next to no gain, so its structure is the one to which the parallel start relaxed. The list leaves out further states, from −3.2 up.", "Band gap (vdW-DF3-opt2): 2.44 eV, direct, at the zone-boundary point k = (0.5, 0.5, 0). The conduction bands are as low at the zone-boundary point k = (0.5, 0.5, 0.5), to within 0.01 eV. Here k is in the reciprocal axes of the conventional cell."]}, "run_times": {"this_calculation": ["The learned potential PET-OMat, first guess at the structure, which DFT may not use (38 atoms): 15 s on 4 vCPUs (Intel Xeon).", "VASP, vdW-DF3-opt2 single point, 19 runs (spin-polarised): from 2.6 min (38 atoms, 12 k-points, light settings) to 14 min (76 atoms, 9 k-points, light settings) on 32 vCPUs, summing to 2.4 h.", "The learned potential PET-OMat, finite-difference Hessian to precondition DFT's relaxation, 2 runs (38 atoms): 19 to 24 s each on 4 vCPUs (AMD EPYC).", "VASP, vdW-DF3-opt2 relaxation, 2 runs (38 atoms, 12 k-points, spin-polarised): 24 min (8 steps) and 38 min (19 steps) on 32 vCPUs (AMD EPYC).", "VASP, vdW-DF3-opt2 single point with band energies (38 atoms, 60 k-points, bands at 177 k-points, spin-polarised): 45 min on 32 vCPUs (AMD EPYC).", "Together these used 134 vCPU-hours."]}}